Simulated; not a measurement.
{"formula": "Sc4MgHf2", "space_group": "R-3m", "property": "orbital make-up of the electronic states", "method": {"name": "r²SCAN, with Löwdin's projections of the states", "program": "our DFT code", "known_error": "In our tests on 61 crystals, our DFT code and VASP agreed within 0.05 eV on a centre and 1 point on a share nine times in ten, but another choice of orbitals often changes a share by 10 to 60% of itself, and typically moves a centre by 0.1 eV, or by 0.3 for an early metal's d and 0.7 for a metal's p."}, "notes": ["Our DFT code projects the states on free atoms' orbitals, made orthogonal by Löwdin's method, and our own script averages over energy, so counts and shares are approximate.", "A shell's centre is the mean energy of the middle 80% of its filled states, over all its element's atoms, and its marks are the means around their 10% and 90% points. Its count includes its share of the bonds, so a formally empty shell has one too.", "Energies are from the Fermi level, and states are counted down to −17 eV. A shell may have gaps between its marks, so its centre is a mean and needn't be a level. Weight in a distant band can pull a mark far out, and the centre too.", "Densities of states are of both spins, and are converged to about 5%, except beside narrow peaks and in dips. Those at the Fermi level are averaged over about 0.1 eV, so beside a steep edge they take in its tail.", "The rest of the states lies in shells that aren't named, such as most elements' outer s, or in no orbital, as between the atoms. Most metals' empty p shells aren't projected on, so their neighbours' counts and shares take in part of that weight.", "The d shell of Sc is wide enough to take in part of the neighbours' states, so its weight in the filled states and at the Fermi level can be too high.", "These states are calculated without spin–orbit coupling, which would split Hf 5d.", "The remaining notes are on the crystal's structure and ground state.", "r²SCAN can give a metal moments that are too large, or that the real one lacks, and can choose the wrong order."], "caution": "The crystal's structure or ground state is in some doubt; see the notes after the results.", "values": {"filled_shells": {"Sc 3d": {"electrons_per_atom": 1.9, "centre_eV": -0.9, "lower_mark_eV": -2.2, "upper_mark_eV": -0.2}, "Hf 5d": {"electrons_per_atom": 3.1, "centre_eV": -1.52, "lower_mark_eV": -3.1, "upper_mark_eV": -0.3}}, "states_at_the_fermi_level_per_eV_per_atom": 0.72, "mean_states_per_eV_per_atom_in_ranges_from_the_fermi_level": {"−1.5 to 0 eV": 1.07, "−0.3 to 0 eV": 1.03, "0 to 0.3 eV": 0.63, "0 to 1.5 eV": 1.29}, "shares_at_the_fermi_level_percent": {"Sc 3d": 59, "Hf 5d": 28, "the rest": 13}, "states_at_the_fermi_level_per_eV_per_atom_of_its_element": {"Sc 3d": 0.75, "Hf 5d": 0.71}}, "structure": {"cell": {"a": 3.242, "c": 54.966}, "sites": [["Sc", "6c", 0, 0, 0.0971], ["Sc", "6c", 0, 0, 0.382], ["Mg", "3a", 0, 0, 0], ["Hf", "6c", 0, 0, 0.1888]], "relaxed_in": "r²SCAN", "starting_structure": "a calculated one from the Alexandria database"}, "ground_state": {"method": "r²SCAN", "program": "our DFT code", "energy_above_hull_meV_per_atom": 43, "magnetic_order": "antiferromagnetic", "kind_of_order_is_decided_in_this_method": false}, "notes_on_the_results": {"notes": ["Within 1.5 eV of the Fermi level the density of states, per eV and atom and averaged over about 0.1 eV, is highest (1.68) at +1.15 eV. Within 1.5 eV of the Fermi level it is lowest (0.61) at +0.10 eV.", "The remaining notes are on the crystal's structure and ground state.", "The magnetic order is undecided, since the lowest states are too close to rank with confidence."]}, "run_times": {"this_property": ["Our DFT code, r²SCAN single point with density of states (14 atoms, 13×13×13 k-mesh, 23×23×23 k-mesh for the density of states, spin-polarised): 8.6 min on 16 vCPUs (AMD EPYC)."]}}